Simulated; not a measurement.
{"formula": "Ca2MgAu9Zn2", "space_group": "C222", "property": "electric field gradients and quadrupole couplings", "method": {"name": "r²SCAN", "program": "dft", "known_error": "These runs use's own PAW data, which differ from the ground state's."}, "notes": ["The gradients are for atoms at rest. Vzz is the tensor's principal value of largest size. A coupling is the size of eQVzz/h, for the isotope's tabulated quadrupole moment Q (Stone, IAEA, INDC(NDS)-0833, 2021). A site's number counts its element's sites in the structure's order.", "Spin–orbit coupling is left out, which can move the gradients at and beside Au. In our tests it moved some heavy elements' by next to nothing, and Bi's in Bi₂Se₃ by over half."], "caution": "Some of these results are doubtful; see the notes after them.", "values": {"sites": {"Ca": {"Vzz_1e21_V_per_m2": 0.69, "asymmetry": 0.05, "isotope": "43Ca", "quadrupole_coupling_size_MHz": 0.678, "highest_NQR_line_MHz": 0.145}, "Mg": {"Vzz_1e21_V_per_m2": 0.51, "asymmetry": 0.03, "isotope": "25Mg", "quadrupole_coupling_size_MHz": 2.48, "highest_NQR_line_MHz": 0.743}, "Au1": {"Vzz_1e21_V_per_m2": 4.17, "asymmetry": 0.28, "Vzz_axis": "along c", "isotope": "197Au", "quadrupole_coupling_size_MHz": 55.2, "highest_NQR_line_MHz": 27.9}, "Au2": {"Vzz_1e21_V_per_m2": -16.9, "asymmetry": 0.85, "Vzz_axis": "towards a neighbouring Au", "isotope": "197Au", "quadrupole_coupling_size_MHz": 223, "highest_NQR_line_MHz": 124}, "Au3": {"Vzz_1e21_V_per_m2": 13.4, "asymmetry": 0.39, "Vzz_axis": "along c (towards a neighbouring Ca)", "isotope": "197Au", "quadrupole_coupling_size_MHz": 177, "highest_NQR_line_MHz": 90.7}, "Au4": {"Vzz_1e21_V_per_m2": 15.2, "asymmetry": 0.31, "Vzz_axis": "along b (towards a neighbouring Ca)", "isotope": "197Au", "quadrupole_coupling_size_MHz": 201, "highest_NQR_line_MHz": 102}, "Zn1": {"Vzz_1e21_V_per_m2": -0.86, "asymmetry": 0.03, "isotope": "67Zn", "quadrupole_coupling_size_MHz": 2.53, "highest_NQR_line_MHz": 0.759}, "Zn2": {"Vzz_1e21_V_per_m2": -3.92, "asymmetry": 0.09, "isotope": "67Zn", "quadrupole_coupling_size_MHz": 11.6, "highest_NQR_line_MHz": 3.47}}}, "structure": {"cell": {"a": 5.348, "b": 9.933, "c": 9.945}, "sites": [["Ca", "4k", 0.25, 0.25, 0.2551], ["Mg", "2a", 0, 0, 0], ["Au", "2c", 0.5, 0, 0.5], ["Au", "4k", 0.25, 0.25, 0.5562], ["Au", "4k", 0.25, 0.25, 0.9545], ["Au", "8l", 0.2485, 0.0502, 0.7564], ["Zn", "2b", 0, 0.5, 0], ["Zn", "2d", 0, 0, 0.5]], "relaxed_in": "r²SCAN", "starting_structure": "a calculated one, made by putting other elements into a structure from the Materials Project or the Crystallography Open Database and relaxing it with the learned potential PET-OMat"}, "ground_state": {"method": "r²SCAN", "program": "dft", "energy_above_hull_meV_per_atom": 5, "magnetic_order": "none"}, "notes_on_the_results": {"notes": ["At Au1, a coarser mesh of k-points changes the gradient by 14%.", "By Löwdin's projections in the DFT code, Au2's d orbitals hold 9.76 electrons, and dxy + dx²−y² − (dxz + dyz)/2 − dz² is +0.01, with z along the axis of Vzz; Au3's d orbitals hold 9.77 electrons, and dxy + dx²−y² − (dxz + dyz)/2 − dz² is 0.00, with z along the axis of Vzz; Au4's d orbitals hold 9.77 electrons, and dxy + dx²−y² − (dxz + dyz)/2 − dz² is 0.00, with z along the axis of Vzz. These counts move charge from anions to cations, so they compare only between sites with like neighbours, and to about 0.03 electron. A positive imbalance makes Vzz more positive, but uneven p orbitals, which aren't counted, often outweigh it.", "The gradient at Au1, Au2, Au3 and Au4 is less sure than the known error says. Those of linear gold(I) were 11 to 38% too small, and those of square-planar gold(III) up to 1.9 mm/s off, most of all where the measured one is near zero.", "At Ca, Mg, Zn1 and Zn2, a coarser mesh of k-points may change the gradient by up to a quarter, or by 0.04 × 10²¹ V/m² where it is small.", "Where the asymmetry is near 1, Vzz's sign and axis say little."]}, "run_times": {"this_property": ["r²SCAN single point with electric field gradients (14 atoms, 800 k-points): 3.1 min on 4 vCPUs (Intel Xeon).", "r²SCAN single point with electric field gradients on a coarser k-mesh as a check (14 atoms, 405 k-points): 2.0 min on 4 vCPUs (Intel Xeon).", "r²SCAN single point (14 atoms, 405 k-points): 61 s on 16 vCPUs (Intel Xeon).", "Together these used 37 vCPU-minutes."]}}